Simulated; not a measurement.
{"formula": "Sn2Sb2Te5", "space_group": "P-3m1", "property": "electric field gradients and quadrupole couplings", "method": {"name": "r²SCAN+rVV10", "program": "dft", "known_error": "In our tests on 74 crystals, 83 quadrupole couplings of various elements lay typically 10% from the measured ones, and within 25% four times in five, though small ones can be far off."}, "notes": ["The gradients are for atoms at rest. Vzz is the tensor's principal value of largest size. A coupling is the size of eQVzz/h, for the isotope's tabulated quadrupole moment Q (Stone, IAEA, INDC(NDS)-0833, 2021). A site's number counts its element's sites in the structure's order.", "Spin–orbit coupling is left out, which can move the gradients at and beside Sn, Sb and Te. In our tests it moved some heavy elements' by next to nothing, and Bi's in Bi₂Se₃ by over half.", "The remaining notes are on the crystal's structure and ground state.", "Without spin–orbit coupling, a narrow gap in r²SCAN+rVV10 of a compound of Sb, Te, Hg or Tl can be too wide as well as too narrow.", "With spin–orbit coupling a gap in r²SCAN+rVV10 is usually too narrow, so it needn't be nearer the real one than the gap without."], "values": {"sites": {"Sn": {"Vzz_1e21_V_per_m2": 0.141, "asymmetry": 0.0}, "Sb": {"Vzz_1e21_V_per_m2": -1.11, "asymmetry": 0.0, "Vzz_axis": "along c", "isotope": "121Sb", "quadrupole_coupling_size_MHz": 14.6, "highest_NQR_line_MHz": 4.38}, "Te1": {"Vzz_1e21_V_per_m2": 5.35, "asymmetry": 0.0}, "Te2": {"Vzz_1e21_V_per_m2": -7.94, "asymmetry": 0.0}, "Te3": {"Vzz_1e21_V_per_m2": 6.97, "asymmetry": 0.0}}}, "structure": {"cell": {"a": 4.369, "c": 17.587}, "sites": [["Sn", "2d", "1/3", "2/3", 0.1076], ["Sb", "2c", 0, 0, 0.3246], ["Te", "1a", 0, 0, 0], ["Te", "2d", "1/3", "2/3", 0.4179], ["Te", "2d", "1/3", "2/3", 0.7872]], "relaxed_in": "r²SCAN+rVV10", "starting_structure": "a calculated one, made by putting other elements into a structure from the Materials Project or the Crystallography Open Database and relaxing it with the learned potential PET-OMat"}, "ground_state": {"method": "r²SCAN+rVV10", "program": "dft", "energy_above_hull_meV_per_atom": 2, "magnetic_order": "none"}, "notes_on_the_results": {"notes": ["By Löwdin's projections, Sb's p orbital along the axis of Vzz holds 0.92 electrons, and the two across it 0.92 each on average. These counts move charge from anions to cations, so they compare only between sites with like neighbours, and to about 0.03 electron. In our tests an imbalance of under 0.2 electron followed the gradient poorly."]}, "run_times": {"this_property": ["r²SCAN+rVV10 single point with electric field gradients (9 atoms, 225 k-points): 19 s on 4 vCPUs (AMD EPYC).", "r²SCAN+rVV10 single point (9 atoms, 225 k-points): 32 s on 4 vCPUs (AMD EPYC).", "Together these used 3.4 vCPU-minutes."]}}